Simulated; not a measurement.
{"formula": "Sr2CePuO6", "space_group": "P2_1/c", "property": "electric field gradients and quadrupole couplings", "method": {"name": "r²SCAN+U (U = 1 eV on Ce and 1 eV on Pu)", "program": "dft", "known_error": "In our tests on 74 crystals, none a known magnet or with a U, 83 quadrupole couplings lay typically 10% from the measured ones, but small ones can be far off, and in four salts with nearly degenerate d orbitals Fe's Mössbauer splittings were mostly 1.6 to 3 times too large."}, "notes": ["The gradients are for atoms at rest. Vzz is the tensor's principal value of largest size. A coupling is the size of eQVzz/h, for the isotope's tabulated quadrupole moment Q (Stone, IAEA, INDC(NDS)-0833, 2021). A site's number counts its element's sites in the structure's order.", "Spin–orbit coupling is left out, which can move the gradients at and beside Ce and Pu. In our tests it moved some heavy elements' by next to nothing, and Bi's in Bi₂Se₃ by over half.", "The gradients are those of the magnetic state, whose order, uneven filling of the orbitals or slight distortion can give a site a gradient or an asymmetry that the structure's symmetry forbids. Where it makes a site's atoms differ, the largest is given. An NQR line leaves out the hyperfine field of that order, which would split it.", "The remaining notes are on the crystal's structure and ground state.", "In our tests on UO₂, CeO₂ and CeF₃, the gap in r²SCAN+U was about 1 to 3 eV too narrow (against the measured gaps in Chen and Kaltsoyannis, J. Phys. Chem. C 126, 11426, 2022; Lukens et al., Chemical Science, 2023; and Itoh et al., Journal of Luminescence, 2009).", "With spin–orbit coupling a gap in r²SCAN+U is usually too narrow, so it needn't be nearer the real one than the gap without.", "r²SCAN+U can choose the wrong magnetic order, or give one to a crystal that really has none."], "caution": "Some of these results are doubtful; see the notes after them.", "structure": {"cell": {"a": 5.992, "b": 6.171, "c": 10.442, "beta": 124.81}, "sites": [["Sr", "4e", 0.2658, 0.0478, 0.7531], ["Ce", "2a", 0, 0, 0], ["Pu", "2d", 0.5, 0, 0.5], ["O", "4e", 0.1447, 0.0474, 0.2511], ["O", "4e", 0.2659, 0.7032, 0.0609], ["O", "4e", 0.3558, 0.201, 0.0534]], "relaxed_in": "r²SCAN+U (U = 1 eV on Ce and 1 eV on Pu)", "starting_structure": "a calculated one from the Alexandria database"}, "values": {"sites": {"Sr": {"Vzz_1e21_V_per_m2": -5.79, "asymmetry": 0.44, "isotope": "87Sr", "quadrupole_coupling_size_MHz": 42.7, "highest_NQR_line_MHz": 7.01}, "Ce": {"Vzz_1e21_V_per_m2": null}, "Pu": {"Vzz_1e21_V_per_m2": null}, "O1": {"Vzz_1e21_V_per_m2": 0.53, "asymmetry": 0.91, "Vzz_axis": "at 27° to its shortest bond (to Pu)", "isotope": "17O", "quadrupole_coupling_size_MHz": 0.327, "highest_NQR_line_MHz": 0.088}, "O2": {"Vzz_1e21_V_per_m2": 1.28, "asymmetry": 0.65, "Vzz_axis": "at 72° to its shortest bond (to Pu)", "isotope": "17O", "quadrupole_coupling_size_MHz": 0.795, "highest_NQR_line_MHz": 0.223}, "O3": {"Vzz_1e21_V_per_m2": 1.35, "asymmetry": 0.63, "Vzz_axis": "at 76° to its shortest bond (to Pu)", "isotope": "17O", "quadrupole_coupling_size_MHz": 0.836, "highest_NQR_line_MHz": 0.235}}}, "ground_state": {"method": "r²SCAN+U", "program": "dft", "energy_above_hull_meV_per_atom": 26, "magnetic_order": "ferromagnetic", "kind_of_order_is_decided_in_this_method": false}, "notes_on_the_results": {"notes": ["In 10²¹ V/m², Vzz comes out as +5.52 (asymmetry 0.31) at Ce and −31.8 (asymmetry 0.51) at Pu. That isn't given as a value, since the f shell may be partly filled, and this calculation can't be relied on for which of its orbitals are filled.", "By Löwdin's projections, O1's p orbital along the axis of Vzz holds 1.60 electrons, and the two across it 1.64 each on average; O2's p orbital along the axis of Vzz holds 1.63 electrons, and the two across it 1.63 each on average; O3's p orbital along the axis of Vzz holds 1.63 electrons, and the two across it 1.62 each on average. These counts move charge from anions to cations, so they compare only between sites with like neighbours, and to about 0.03 electron. In our tests an imbalance of under 0.2 electron followed the gradient poorly.", "Where the asymmetry is near 1, Vzz's sign and axis say little.", "The remaining notes are on the crystal's structure and ground state.", "The ground state's moments on plutonium are the spins alone, without the orbital moments that spin–orbit coupling brings. The real moments on plutonium, and their order, may be quite different, or they may vanish.", "The magnetic order is undecided, since the lowest states are too close to rank with confidence.", "The electrons with a U may settle in several states, and this is the lowest that a search found in this cell."]}, "run_times": {"this_property": ["r²SCAN+U single point with electric field gradients (20 atoms, 140 k-points, spin-polarised): 1.9 min on 16 vCPUs (Intel Xeon).", "r²SCAN+U single point (20 atoms, 140 k-points, spin-polarised): 1.7 min on 16 vCPUs (Intel Xeon).", "Together these used 57 vCPU-minutes."]}}